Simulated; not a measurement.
{"formula": "ZrS2", "space_group": "P6_3mc", "property": "point defect", "of": {"defect": "interstitial H"}, "method": {"name": "r²SCAN+rVV10 supercell at one k-point, searched from several starting structures in PBEsol, corrected for its size, and set against HSE06's band edges", "program": "VASP 6.6.1, with our DFT code for the band edges and the permittivity, and pydefect 0.10.1 for the correction", "known_error": "Hydrogen's levels were 0.07 eV from measured ones on average in eight semiconductors; formation energies were 0.5 eV off for Schottky and Frenkel pairs, nearly all in halides, and a like calculation of neutral oxygen vacancies was 0.8 eV off."}, "notes": ["Charges from +1 to −1 were calculated, in a supercell of 54 atoms whose images lie 11.0 Å apart. There, at one mean-value k-point, away from Γ, VASP relaxed twelve defect structures with PBEsol, and then, with r²SCAN+rVV10, the best at each charge that the defect held. A relaxation stops, often at its first step in the second functional, once it is predicted to gain under 4 meV more in the first or 8 meV in the second, and that gain is counted. One that runs out of steps may have up to 50 meV left. The size correction (after Kumagai and Oba) uses a static permittivity of 5 to 43 by axis.", "The remaining notes are on the crystal's structure and ground state.", "The gap in r²SCAN+rVV10 is typically 20 to 30% too narrow, by our tests."], "caution": "Some of these results are doubtful; see the notes after them.", "values": {"host_band_gap_eV": 1.78, "stable_charges": [1, -1], "further_charges_may_be_stable": true, "transition_levels": [{"charges": "+1/-1", "above_valence_band_eV": 1.7, "below_conduction_band_eV": 0.09}], "formation_energy_with_fermi_level_at_valence_band_top_eV": {"+1": -0.15, "-1": 3.24}, "formation_energy_with_fermi_level_in_mid_gap_eV": 0.74, "growth_for_these_energies": {"favours_the_defect": "most", "chemical_potentials_from_elements_at_0_K_eV": {"H": -0.71}, "in_equilibrium_with": ["H₂ gas at 1000 K and 1 bar"]}}, "structure": {"cell": {"a": 3.677, "c": 11.854}, "sites": [["Zr", "2b", "1/3", "2/3", 0], ["S", "2a", 0, 0, 0.1216], ["S", "2b", "1/3", "2/3", 0.3785]], "relaxed_in": "r²SCAN+rVV10", "starting_structure": "a calculated one from the Open Quantum Materials Database"}, "ground_state": {"method": "r²SCAN+rVV10", "program": "our DFT code", "energy_above_hull_meV_per_atom": 0, "magnetic_order": "none"}, "notes_on_the_results": {"notes": ["Aligned by the mean electrostatic potential, HSE06's valence-band top lies 0.31 eV below r²SCAN+rVV10's, and its conduction-band bottom 0.19 eV above r²SCAN+rVV10's, whose gap is 1.29 eV with the supercell's settings. Unless it is said below, a deep level stays put while those edges move, so its depth changes by that edge's shift.", "The level (+1/−1) takes more than one electron at once, but there the charge 0 lies 0.07 eV higher by a hydrogen-like estimate, so near that a negative U isn't shown.", "At a charge of +1, it has 1 S at 1.35 Å. At a charge of −1, it has 3 Zr at 2.07 Å and 4 S at 2.42 Å.", "H₂ is taken as no richer than at 1000 K and 1 bar, and all else is at 0 K. Steam and hydrogen's other gaseous compounds are counted only as solids at 0 K, so in a crystal that hydrogen reduces easily the true formation energy is higher. With the Fermi level less than 0.15 eV above the valence-band top its energy is below zero, so it would form until it had pushed the Fermi level back.", "The level (+1/−1) lies so near the conduction-band bottom that the charge −1 may not be stable. Only its likeliest places were calculated, so a lower one may have been missed. Only the nearest neighbours are listed, so longer bonds may be left out."]}, "run_times": {"this_property": ["Our DFT code, r²SCAN single point, 2 runs (6 atoms): 6 s (72 k-points) and 8 s (400 k-points) on 4 vCPUs (AMD EPYC).", "Our DFT code, r²SCAN single point with band energies, 4 runs (6 atoms): from 6 s (72 k-points, bands at 24 k-points) to 9 s (72 k-points, bands at 64 k-points) on 4 vCPUs (AMD EPYC), summing to 30 s.", "Our DFT code, HSE06 single point with band energies (6 atoms, 192 k-points, bands at 1 k-point): 22 s on 16 vCPUs (AMD EPYC).", "Our DFT code, r²SCAN DFPT Γ-point phonons, permittivity and Born charges with their ground state (6 atoms, 192 k-points, 576-point k-mesh for the density and further k-points of its own for the field's response): 22 s on 16 vCPUs (AMD EPYC).", "pydefect, finite-size charge corrections, 12 runs: 2 to 3 s each on 4 vCPUs (AMD EPYC), summing to 34 s.", "Its runs, timed or not, include those on the perfect crystal, and any on an element, but not those behind its hull of competing phases."]}}